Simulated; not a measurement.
{"formula": "C16H12N2O5Zn", "space_group": "P2_1", "property": "refractive index and optical absorption", "method": {"name": "r²SCAN+rVV10 by independent particles, moved to HSE06's gap, without excitons, local fields, phonons or spin–orbit coupling", "program": "dft", "known_error": "In our tests on 54 crystals with direct gaps over 1.2 eV, it missed the refractive index measured below the gap by 3% on average, while Abbe numbers were about a quarter too high, and absorption near the edge was often only half the measured."}, "notes": ["Local fields would lower the index and the absorption most for light polarised perpendicular to its chains.", "The onsets share the error of HSE06's gap. In our tests on 150 semiconductors to which it gave 1 to 4 eV, HSE06 missed the measured gap by 0.3 eV on average, and was up to about 1 eV too narrow in ionic ones.", "Coordinates of k are in the reciprocal axes of the conventional cell.", "The remaining notes are on the crystal's structure and ground state.", "The gap in r²SCAN+rVV10 is typically 20 to 30% too narrow, by our tests."], "caution": "The crystal's structure or ground state is in some doubt; see the notes after the results.", "structure": {"cell": {"a": 10.053, "b": 6.975, "c": 9.998, "beta": 93.51}, "sites": [["N", "2a", 0.1088, -0.0054, 0.1508], ["N", "2a", 0.3464, 0.9826, 0.0421], ["H", "2a", -0.0928, -0.004, 0.7295], ["H", "2a", 0.0001, 0.5011, 0.6841], ["H", "2a", 0.1291, 0.3199, 0.5822], ["H", "2a", 0.189, 0.6582, 0.5739], ["H", "2a", 0.2224, 0.497, 0.0681], ["H", "2a", 0.2212, 0.4981, 0.8152], ["H", "2a", 0.1269, 0.9838, 0.6271], ["H", "2a", 0.422, 0.4619, 0.1863], ["H", "2a", 0.4504, 0.4727, 0.9369], ["H", "2a", 0.3771, 0.9687, 0.6577], ["H", "2a", 0.5047, 0.8464, 0.3613], ["H", "2a", 0.476, 0.5623, 0.6143], ["Zn", "2a", 0.3056, 0.9843, 0.2456], ["C", "2a", 0.0067, 0.4975, 0.7927], ["C", "2a", -0.0087, -0.0073, 0.9324], ["C", "2a", -0.0004, -0.0098, 0.7906], ["C", "2a", 0.1305, 0.4956, 0.0051], ["C", "2a", 0.1296, 0.497, 0.8673], ["C", "2a", 0.1092, -0.0087, 0.0162], ["C", "2a", 0.1938, 0.3723, 0.5074], ["C", "2a", 0.2275, 0.5569, 0.5028], ["C", "2a", 0.1198, 0.9837, 0.7351], ["C", "2a", 0.2412, 0.2252, 0.4154], ["C", "2a", 0.236, 0.9853, 0.958], ["C", "2a", 0.3226, 0.6464, 0.4116], ["C", "2a", 0.2412, 0.9806, 0.8172], ["C", "2a", 0.3681, 0.9723, 0.7653], ["C", "2a", 0.52, 0.4696, 0.1477], ["C", "2a", 0.4648, 0.9751, -0.0095], ["O", "2a", 0.2191, 0.0509, 0.4405], ["O", "2a", 0.2772, 0.704, 0.2982], ["O", "2a", 0.2994, 0.2743, 0.3116], ["O", "2a", 0.44, 0.6695, 0.4596], ["O", "2a", 0.5058, 0.9693, 0.3121]], "relaxed_in": "r²SCAN+rVV10", "starting_structure": "a measured one from the Crystallography Open Database"}, "values": {"refractive_index_at_long_wavelengths": 1.84, "electronic_permittivity": 3.4, "refractive_index_at_589_nm": 1.92, "refractive_index_at_589_nm_by_polarisation": {"along b": 1.67, "at 31° from c": 1.93, "at 28° from a": 2.13}, "birefringence_at_long_wavelengths": 0.378, "birefringence_at_589_nm": 0.462, "abbe_number": 14, "onset_of_direct_absorption_at_1_per_μm_eV": 3.63, "onset_above_band_gap_eV": 0.0, "onset_of_direct_absorption_at_10_per_μm_eV": 3.92, "direct_absorption_at_589_nm_per_μm": 0, "efficiency_of_an_ideal_solar_cell_0.5_μm_thick_by_direct_absorption_percent": 0.8}, "ground_state": {"method": "r²SCAN+rVV10", "program": "dft", "energy_above_hull_meV_per_atom": 189, "magnetic_order": "none"}, "notes_on_the_results": {"notes": ["Every transition is moved up by 0.69 eV, which makes the least direct gap 3.63 eV, as in HSE06. That is also its band gap.", "The transition across r²SCAN+rVV10's least direct gap, at the zone-boundary point k = (0, 0, 0.5), is weak: its Kane energy 2|p|²/m is 0.70 eV, as a mean over polarisations. That is summed over the 2 transitions within about 0.03 eV of the lowest. The first transition at that point whose mean Kane energy is 1 eV or more lies 0.32 eV higher.", "The polarisations' onsets lie close together: their spread, from where one reaches 1 per μm to where all do, is 0.02 eV.", "Up to 11 eV, the mean ε₂, smoothed by 0.1 eV, has 5 peaks, of which the lowest in energy and the most prominent are 5.7 at 4.6 eV, 2.6 at 5.9 eV, 1.3 at 7.1 eV and 2.0 at 7.9 eV.", "The remaining notes are on the crystal's structure and ground state.", "The crystal's relaxation moved far from the starting structure.", "Its volume ends 7% smaller than in the measured structure from which it began. The calculation leaves out thermal and zero-point expansion."]}, "run_times": {"this_property": ["HSE06 single point with band energies (72 atoms, 18 k-points, bands at 7 k-points): 79 s on 32 vCPUs (AMD EPYC).", "r²SCAN+rVV10 single point with independent-particle optics (72 atoms, 24 k-points, 12-point k-mesh for the optics, 299 bands, k·p interpolation between the k-points): 70 s on 16 vCPUs (AMD EPYC).", "r²SCAN+rVV10 single point with independent-particle optics (72 atoms, 24 k-points, 1 k-point for the optics, 100 empty bands): 58 s on 16 vCPUs (AMD EPYC).", "Together these used 76 vCPU-minutes."]}}